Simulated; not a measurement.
{"step": "2 NH2* → NH3* + NH*", "face": "Cu(111)", "about": "Part of a network of reactions for the thermal atomic layer deposition of Cu on itself. The slab was cut from the crystal at rev-vdW-DF2's lattice (a = 3.608 Å), and is 6.2 Å thick, with its lowest 50% of atoms held. In rev-vdW-DF2's tests of this slab with Cl, CO and an adatom, a finer k-mesh than the energies' moved an energy of adsorption by up to 0.02 eV (1.4%), a wider cell (where the site was the same) by 0.03 eV (2.2%), and more held layers by 0.04 eV (3.0%), where the percentages are of those energies' mean size.", "method": "Plane-wave PAW DFT in our DFT code. rev-vdW-DF2 made the structures and vibrations, from starts that learned potentials proposed, and r²SCAN+rVV10, optB88-vdW and RPBE are single points on those structures. optB88-vdW is close kin to rev-vdW-DF2, so their agreement shows little, and RPBE has no dispersion, so it binds large fragments too weakly. A star marks what is adsorbed. Each fragment is alone in its cell on a clean face, where a film that grows is crowded and rough. Energies are electronic, with no zero-point energy unless they say so. The slab is Cu64, with its lowest 32 atoms held, in a cell of 0.90 nm² by 22.5 Å, with a dipole correction. Its k-mesh is 2×2 shifted for structures and 4×4 shifted for energies, which are extrapolated from a Gaussian smearing of 0.2 eV. Each energy had a search for lower electronic states. rev-vdW-DF2's also tested for a magnet, and the other methods have spin only where it found one. Wavenumbers are with the slab held still, so by the reduced mass the stretch of a bond to one of its atoms is too low, by up to about half where that atom is much the lighter. Reactants and products are each at their lowest found, and apart, from runs that aren't among those timed here. Atoms count as bonded within 1.22 times the sum of their covalent radii plus 0.1 Å, and hollows of different stacking aren't told apart.", "search": "The learned potential PET-MAD began 18 scans and 40 guesses with the bonds half made, and refined the lowest, which it also tried at 24 other places. Another learned potential climbed from 32 copies of the lowest tops. DFT tried 2 of the lowest paths, and a lower one may exist. Moves between sites and conformers are taken to be faster than the step. One calculator jumped between all these structures, which is the likely cause of any warning on its trajectory's energy.", "known_errors": ["Against 15 barriers of small molecules on Ru, Rh, Ir and NiAl, derived from measurements (three are those of functionals that match molecular beams, one of them RPBE), the mean absolute error was 0.41 eV (46% of the mean size) in rev-vdW-DF2, 0.50 (55%) in r²SCAN+rVV10, 0.35 (39%) in optB88-vdW and 0.16 (18%) in RPBE. On average rev-vdW-DF2 put the 7 from the gas 0.56 eV (77%) too low, the 5 splittings on the surface 0.29 eV (31%) too low and the 3 recombinations 0.28 eV (22%) too high. In rev-vdW-DF2, 29 differences between them of over 0.2 eV (0.87 on average) were 58% off, and 86% had the right sign. So rev-vdW-DF2 missed our pass mark (0.2 eV and 25%, with differences under 50% off and 85% right in sign). RPBE met it. Trends between faces are barely tested. No measured case had a halogen, a precursor or a large ligand, or was on Mo or a silicide.", "A random 162 steps were searched again on PET-MAD alone, about three times as hard and from another seed. In rev-vdW-DF2 its top was over 0.1 eV lower (about 14% of a typical barrier) in 24, and that much higher in 11. Only 10 of the lower ones were converged saddles that lead to the products, and those were at most 0.5 eV lower.", "As a test of the program alone, VASP made r²SCAN+rVV10 single points on the same structures for 1099 steps of smaller fragments without spin. Its barriers differed from our DFT code's by a mean 0.004 eV (0.6% of their mean size), and by at most 0.03."], "outcome": "The top is a saddle that was converged on DFT's forces, with a negative curvature along its mode. DFT relaxations from its two sides gave the structures before and after it. Those could stop at 0.05 eV/Å, so either may be a shelf and no true minimum.", "top_above_the_reactants_eV": {"rev-vdW-DF2": 0.62, "r²SCAN+rVV10": 0.71, "optB88-vdW": 0.64, "RPBE": 0.61, "range": "0.10 eV, 16% of their mean size (0.09 eV without RPBE)"}, "reaction_energy_eV": {"rev-vdW-DF2": -0.13, "r²SCAN+rVV10": -0.07, "optB88-vdW": -0.12, "RPBE": -0.19, "range": "0.12 eV, 94% of their mean size (0.06 eV without RPBE)", "signs": "agree"}, "rates": {"about": "By transition-state theory, at kT/h over the highest in free energy of the top and the two sides, with no tunnelling, diffusion or count of equivalent paths. Where two fragments meet, a constant is per site, and is to be multiplied by both coverages. The adsorbate's atoms vibrate harmonically on a rigid slab, with imaginary modes and those under 50 cm⁻¹ raised to that, which understates the entropy of what is loosely bound.", "°C": [200, 300, 400], "forward": {"rev-vdW-DF2_zero_point_change_to_the_top_eV": -0.14, "rev-vdW-DF2_prefactor_over_the_top_at_300_°C_per_s": "8.4e+12", "log10_rate_constant_per_s": {"rev-vdW-DF2": [7.8, 8.7, 9.4], "r²SCAN+rVV10": [6.9, 8.0, 8.7], "optB88-vdW": [7.6, 8.5, 9.2], "RPBE": [7.9, 8.8, 9.5], "range": [1.0, 0.8, 0.8], "range_without_RPBE": [0.9, 0.7, 0.7]}}, "backward": {"rev-vdW-DF2_zero_point_change_to_the_top_eV": -0.15, "rev-vdW-DF2_prefactor_over_the_top_at_300_°C_per_s": "9.0e+11", "log10_rate_constant_per_s": {"rev-vdW-DF2": [5.5, 6.6, 7.4], "r²SCAN+rVV10": [5.3, 6.4, 7.3], "optB88-vdW": [5.4, 6.5, 7.3], "RPBE": [5.1, 6.3, 7.1], "range": [0.4, 0.3, 0.3], "range_without_RPBE": [0.2, 0.2, 0.1]}}}, "in_rev-vdW-DF2": {"apart": {"NH2*": "N to 2 Cu", "NH3*": "N to 1 Cu", "NH*": "N to 3 Cu"}, "along_the_path": {"before": {"eV_against_the_top_on_the_structures_mesh": -0.59, "parting_N4–H6_Å": 1.02, "forming_N1–H6_Å": 2.65, "bonded": "N to 2 Cu (×2)"}, "top": {"eV_against_the_top_on_the_structures_mesh": 0.0, "parting_N4–H6_Å": 1.21, "forming_N1–H6_Å": 1.4, "bonded": "N to 1 Cu; N to 3 Cu"}, "after": {"eV_against_the_top_on_the_structures_mesh": -0.59, "parting_N4–H6_Å": 2.33, "forming_N1–H6_Å": 1.03, "bonded": "N to 1 Cu; N to 3 Cu"}}, "at_the_top": {"bonds_to_the_slab_Å": {"N1–Cu(s)": [1.96], "N4–Cu(s)": [1.96, 1.96, 2.27]}, "own_bonds_Å": {"N1–H2": 1.02, "N1–H3": 1.02, "N4–H5": 1.03, "N4–H6": 1.21}, "bader_charge_e": -0.75, "bader_charges_e": {"N1": -1.07, "H2": 0.34, "H3": 0.34, "N4": -1.17, "H5": 0.35, "H6": 0.48}, "work_function_eV": {"clean": 5.02, "with_it": 4.48}, "d_band_centre_of_the_bonded_atoms_when_clean_eV": -2.44, "largest_move_of_a_slab_atom_Å": 0.16, "wavenumbers_cm-1": "978i 104 123 316 381 404 456 602 662 671 721 789 1275 1456 1546 3344 3350 3436", "structure_Å": "N1 0.00 0.00 2.07; H2 -0.74 -0.52 2.55; H3 0.08 0.90 2.55; N4 2.16 -1.25 1.43; H5 2.79 -1.61 2.16; H6 1.21 -0.70 1.93; Cu(s) -0.21 0.13 0.12; Cu(s) 1.17 -2.25 0.07; Cu(s) 2.54 0.11 0.07; Cu(s) 3.71 -2.14 0.02"}}, "run_times": ["a search for a fragment's poses with the learned potential PET-MAD (67 atoms): 65 s on 16 vCPUs (Intel Xeon).", "a search for a step's saddles with the learned potential PET-MAD (70 atoms): 706 s on 16 vCPUs (AMD EPYC 9755).", "rev-vdW-DF2 search for a saddle and its ends in our DFT code, with the learned potential PET-MAD choosing the steps (70 atoms): 900 s on 16 vCPUs (AMD EPYC 9755).", "rev-vdW-DF2 relaxation of a slab in our DFT code (64 atoms): 33 s on 16 vCPUs (AMD EPYC).", "rev-vdW-DF2 single point on a slab in our DFT code, with a search for lower electronic states, 3 runs (64 to 70 atoms): 61 to 496 s each on 16 vCPUs (AMD EPYC, AMD EPYC 9755, Intel Xeon).", "r²SCAN+rVV10 single point on a slab in our DFT code, with a search for lower electronic states, 2 runs (64 to 70 atoms): 156 to 322 s each on 16 vCPUs (AMD EPYC, AMD EPYC 9755).", "optB88-vdW single point on a slab in our DFT code, with a search for lower electronic states, 2 runs (64 to 70 atoms): 51 to 113 s each on 16 vCPUs (AMD EPYC, AMD EPYC 9755).", "RPBE single point on a slab in our DFT code, with a search for lower electronic states, 2 runs (64 to 70 atoms): 42 to 90 s each on 16 vCPUs (AMD EPYC, AMD EPYC 9755).", "searches for saddles and their ends with a learned potential, and not DFT (70 atoms): 15 s on one shared H100.", "rev-vdW-DF2 force constants of an adsorbate by finite differences in our DFT code (70 atoms): 883 s on 16 vCPUs (AMD EPYC 9755)."]}